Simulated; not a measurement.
{"formula": "CsBeMnS3", "space_group": "Cmcm", "property": "refractive index and optical absorption", "method": {"name": "r²SCAN by independent particles, moved to HSE06's gap, without excitons, local fields, phonons or spin–orbit coupling", "program": "dft", "known_error": "We have no test on magnets, and in our tests on 54 other crystals with direct gaps over 1.2 eV, it missed the refractive index measured below the gap by 3% on average."}, "notes": ["HSE06 can hold up moments and open a false gap in a compound that is really a metal, as many with one d electron or a mixed valence are.", "The onsets share the error of HSE06's gap. In our tests on 44 magnetic insulators of 3d metals, HSE06 missed the measured gap, mostly an edge of absorption, by 0.7 eV on average, and was usually too wide.", "The remaining notes are on the crystal's structure and ground state.", "r²SCAN can choose the wrong magnetic order, or give one to a crystal that really has none."], "caution": "Some of these results are doubtful; see the notes after them.", "structure": {"cell": {"a": 3.558, "b": 15.195, "c": 10.058}, "sites": [["Cs", "4c", 0, 0.2581, 0.25], ["Be", "4c", 0, 0.5242, 0.25], ["Mn", "4a", 0, 0, 0], ["S", "4c", 0, 0.948, 0.25], ["S", "8f", 0, 0.4034, 0.5672]], "relaxed_in": "r²SCAN", "starting_structure": "a calculated one from the Open Quantum Materials Database"}, "values": {"refractive_index_at_long_wavelengths": 2.39, "electronic_permittivity": 5.69, "refractive_index_at_589_nm": 2.83, "refractive_index_at_589_nm_by_polarisation": {"along a": 3.44, "along b": 2.39, "along c": 2.53}, "birefringence_at_long_wavelengths": 0.342, "birefringence_at_589_nm": 1.053, "abbe_number": null, "onset_of_direct_absorption_at_1_per_μm_eV": 2.18, "onset_above_band_gap_eV": 1.01, "onset_of_direct_absorption_at_10_per_μm_eV": 2.24, "direct_absorption_at_589_nm_per_μm": 0.25, "efficiency_of_an_ideal_solar_cell_0.5_μm_thick_by_direct_absorption_percent": 15.5}, "ground_state": {"method": "r²SCAN", "program": "dft", "energy_above_hull_meV_per_atom": 40, "magnetic_order": "antiferromagnetic"}, "notes_on_the_results": {"notes": ["Every transition is moved up by 0.75 eV, which makes the least direct gap 1.19 eV, as in HSE06. The band gap in HSE06 is 1.17 eV, and without phonons nothing is absorbed between the two.", "The transition across r²SCAN's least direct gap is forbidden or nearly so: its Kane energy 2|p|²/m is under 0.01 eV. The first transition at that point whose mean Kane energy is 1 eV or more lies 1.06 eV higher.", "Direct absorption that is under 1 per μm, but can still matter in a thick piece, begins at the least direct gap of 1.19 eV.", "The polarisations' onsets lie close together: their spread, from where one reaches 1 per μm to where all do, is 0.07 eV.", "Up to 8 eV, the mean ε₂, smoothed by 0.1 eV, has peaks of 3.0 at 2.3 eV, 3.9 at 3.0 eV, 5.2 at 3.8 eV and 4.6 at 4.9 eV.", "Light of 589 nm lies above the direct gap, so the index there is the real part of a complex one, which we haven't tested and which can change fast with the wavelength. The mean index doesn't rise from 656 nm to 486, where it is 2.63 and 2.61, so it has no Abbe number.", "Sunlight (AM1.5G) offers 41.6 mA/cm² above the band gap of 1.17 eV, of which a film 500 nm thick on a mirror, with no reflection at its front, absorbs 19.7. With only the radiative loss of a perfect absorber with that gap, a film's efficiency would be 15.5%. That is as uncertain as the absorption near the edge.", "The shift exceeds the gap that it corrects, so the strength of the absorption near the edge is uncertain. Where that absorption is strong, the index is uncertain too, even at long wavelengths. In a magnet one shift for all transitions is crude, and those within an ion's own shell, which colour many such crystals, are missing.", "The remaining notes are on the crystal's structure and ground state.", "Without a U, the gap in r²SCAN of a compound with moments on an open d shell can be several times too narrow."]}, "run_times": {"this_property": ["HSE06 single point with band energies (24 atoms, 12 k-points, bands at 8 k-points, spin-polarised): 1.7 min on 16 vCPUs (Intel Xeon).", "r²SCAN single point with independent-particle optics (24 atoms, 240 k-points, 120-point k-mesh for the optics, 209 bands, k·p interpolation between the k-points, spin-polarised): 2.6 min on 16 vCPUs (Intel Xeon).", "r²SCAN single point with independent-particle optics (24 atoms, 240 k-points, 1 k-point for the optics, 50 empty bands, spin-polarised): 2.4 min on 16 vCPUs (Intel Xeon).", "Together these used 1.8 vCPU-hours."]}}